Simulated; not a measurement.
{"material": "VIr₃ on diamond(110)", "family": "contacts to diamond", "design": {"semiconductor": "diamond", "face": "(110)", "contact": "VIr3", "termination": null}, "name": "VIr₃ on diamond(110)", "semiconductor": "diamond", "semiconductor_face": "(110)", "contact": "VIr3", "contact_structure": "relaxed from COD 1538096", "contact_space_group": "Pm-3m", "spin": "none, so any magnetic order is left out", "terminating_element": null, "segregated_element": null, "method": "Periodic cells of alternating semiconductor and contact, each with two interfaces and its own orientation of the contact, which takes the strain. The learned potential PET-MAD chose each cell's endings and arrangement. Our DFT code then relaxed all but the semiconductor's middle in r²SCAN (PAW, 480 eV). A barrier joins r²SCAN's Fermi level to the bulk's HSE06 band edges through the electrostatic potential in that middle, with spin–orbit coupling in the valence edge. It and the interface energy are means of the cell's two interfaces. The interface energy is against the bulk semiconductor and the strained contact, whose strain energy is the learned potential's, at the chemical potentials given, which are in the middle of any range that is left free, and against the pure element for any added atoms. That with no reservoir has each cell at the potentials that favour it least, of those that the two crystals allow. A relaxation has settled once its forces are under 0.12 eV/Å and the next step promises under 0.03 eV, or once they are under 0.35 eV/Å and two steps have gained under 0.03 eV.", "check_against_measurements": {"summary": "This method failed its comparison with measurements on such contacts. Against published hole barriers of 38 contacts on bare or terminated diamond, it was 0.62 eV off (root mean square), and 0.31 eV too high on average. The difference between two contacts or terminations was 0.66 eV off, which ties with the 0.67 eV of predicting none. Compounds and interface energies are unchecked. That comparison came before terminated faces were made to keep their order, and a rerun of most of those cases was no better. The calculated gap is 5.30 eV, against a measured 5.47 (as quoted by Baumann and Nemanich, Journal of Applied Physics 83, 2072, 1998). So these values are this method's, and aren't known to be a real contact's.", "properties": {}}, "notes": ["with one cell, the barrier is that of the arrangement found, and another search could give a different one", "every interface is clean and at 0 K; the search lets the outer 3 to 4 Å of each crystal mix, which for a reactive metal can take up most or all of the contact, as that may be only 11 Å thick", "the search is short and can miss the lowest arrangement, and the barriers have no image lowering or band bending", "the k-mesh is shifted to leave out the zone's centre, so states at a band's very edge aren't sampled; a negative barrier means that the Fermi level lies in the band, and its size is rough", "VASP supplied the band edges' small steps from the k-mesh to the true extrema, and the spin–orbit shift"], "electron_barrier_eV": 4.3, "hole_barrier_eV": 0.99, "hse06_band_gap_eV": 5.3, "interface_energy_J_per_m2": 3.71, "interface_energy_with_no_reservoir_J_per_m2": 4.13, "values_are": "means over the cells", "cells_without_a_result": 0, "barrier_standard_error_eV": 0.14, "barrier_standard_error_is": "from the 0.14 eV by which such a contact's cells usually scatter", "chemical_potentials_against_the_elements_eV": {"C": 0.0, "V": -1.07, "Ir": -0.36}, "cells": [{"contact_face": "(100)", "contact_strains_percent": [-0.9, -6.5], "area_angstrom2": 53.8, "formula": "C192Ir40V16", "electron_barrier_eV": 4.3, "hole_barrier_eV": 0.99, "interface_energy_J_per_m2": 3.71, "k_mesh": [4, 4, 1], "largest_force_eV_per_angstrom": 0.261, "relaxation_settled": true, "thickest_mixed_layer_angstrom": 0.0, "contact_atoms": 56, "contact_atoms_over_3.6_angstrom_from_the_semiconductors": 40, "structure_from_the_learned_potential": {"lattice_angstrom": [[0.0, 7.121, 0.0], [-7.553, 0.0, 0.0], [-1.272, 1.77, 34.178]], "species": ["Ir", "Ir", "Ir", "Ir", "Ir", "Ir", "Ir", "Ir", "V", "V", "V", "V", "Ir", "Ir", "Ir", "Ir", "C", "C", "C", "C", "C", "C", "C", "C", "C", "C", "C", "C", "C", "C", "C", "C", "C", "C", "C", "C", "C", "C", "C", "C", "C", "C", "C", "C", "C", "C", "C", "C", "C", "C", "C", "C", "C", "C", "C", "C", "C", "C", "C", "C", "C", "C", "C", "C", "C", "C", "C", "C", "C", "C", "C", "C", "C", "C", "C", "C", "C", "C", "C", "C", "C", "C", "C", "C", "C", "C", "C", "C", "C", "C", "C", "C", "C", "C", "C", "C", "C", "C", "C", "C", "C", "C", "C", "C", "C", "C", "C", "C", "C", "C", "C", "C", "C", "C", "C", "C", "C", "C", "C", "C", "C", "C", "C", "C", "C", "C", "C", "C", "C", "C", "C", "C", "C", "C", "C", "C", "C", "C", "C", "C", "C", "C", "C", "C", "C", "C", "C", "C", "C", "C", "C", "C", "C", "C", "C", "C", "C", "C", "C", "C", "C", "C", "C", "C", "C", "C", "C", "C", "C", "C", "C", "C", "C", "C", "C", "C", "C", "C", "C", "C", "C", "C", "C", "C", "C", "C", "C", "C", "C", "C", "C", "C", "C", "C", "C", "C", "C", "C", "C", "C", "C", "C", "C", "C", "C", "C", "C", "C", "Ir", "Ir", "Ir", "Ir", "V", "V", "V", "V", "Ir", "Ir", "Ir", "Ir", "Ir", "Ir", "Ir", "Ir", "Ir", "Ir", "Ir", "Ir", "V", "V", "V", "V", "Ir", "Ir", "Ir", "Ir", "Ir", "Ir", "Ir", "Ir", "Ir", "Ir", "Ir", "Ir", "V", "V", "V", "V"], "cartesian_positions_angstrom": [[-5.036, 3.997, -13.186], [-1.26, 0.463, -13.188], [-5.036, 0.436, -13.187], [-1.26, 4.024, -13.188], [-3.149, 5.791, -13.141], [-3.149, 2.231, -13.141], [-6.925, 5.791, -13.141], [-6.925, 2.231, -13.142], [-1.259, 2.21, -11.286], [-1.258, 5.771, -11.282], [-5.037, 5.808, -11.284], [-5.037, 2.247, -11.283], [-3.152, 4.014, -11.174], [-6.93, 0.453, -11.176], [-3.152, 0.453, -11.175], [-6.929, 4.013, -11.173], [-7.53, 6.262, -9.42], [-7.532, 2.688, -9.426], [-6.324, 5.325, -9.418], [-2.542, 2.685, -9.425], [-6.323, 1.756, -9.422], [-3.754, 5.318, -9.422], [-2.544, 6.249, -9.422], [-3.752, 1.756, -9.422], [-1.26, 1.883, -9.369], [-1.256, 5.451, -9.362], [-5.036, 6.125, -9.364], [-5.037, 2.556, -9.36], [-1.258, 0.906, -8.2], [-1.253, 4.465, -8.196], [-5.03, 3.546, -8.196], [-5.035, 7.108, -8.199], [0.003, 0.031, -8.177], [-2.517, 3.582, -8.187], [0.002, 3.577, -8.186], [-6.3, 4.419, -8.179], [-3.766, 4.428, -8.175], [-2.516, 0.022, -8.18], [-3.769, 0.862, -8.179], [-6.294, 0.865, -8.177], [-3.78, 5.337, -6.921], [-7.552, 6.235, -6.924], [-6.301, 1.778, -6.922], [-1.265, 1.779, -6.919], [-2.523, 2.667, -6.926], [-0.012, 2.672, -6.923], [-5.041, 2.662, -6.918], [-6.287, 5.338, -6.923], [-2.516, 6.23, -6.92], [-1.258, 5.348, -6.919], [-3.79, 1.777, -6.928], [-5.031, 6.226, -6.922], [-5.034, 3.562, -5.665], [-6.297, 0.883, -5.664], [-7.558, -0.0, -5.659], [-6.293, 4.446, -5.663], [-1.262, 0.886, -5.665], [-1.257, 4.45, -5.664], [0.002, 3.562, -5.66], [-2.521, -0.0, -5.66], [-3.776, 4.45, -5.664], [-2.519, 3.564, -5.663], [-5.034, -0.001, -5.665], [-3.776, 0.89, -5.669], [-0.006, 6.23, -4.401], [-0.001, 2.673, -4.401], [-2.524, 6.23, -4.402], [-5.039, 2.676, -4.402], [-2.523, 2.667, -4.406], [-5.039, 6.231, -4.404], [-1.266, 5.343, -4.403], [-6.295, 1.78, -4.406], [-6.3, 5.344, -4.407], [-3.786, 1.779, -4.408], [-3.782, 5.341, -4.405], [-1.26, 1.779, -4.406], [0.0, 0.0, -3.147], [-1.259, 4.451, -3.147], [0.0, 3.561, -3.147], [-1.259, 0.89, -3.147], [-5.036, 0.0, -3.147], [-6.294, 4.451, -3.147], [-5.036, 3.561, -3.147], [-6.294, 0.89, -3.147], [-2.518, 0.0, -3.147], [-3.777, 4.451, -3.147], [-2.518, 3.561, -3.147], [-3.777, 0.89, -3.147], [-6.294, 1.78, -1.888], [0.0, 6.231, -1.888], [-6.294, 5.341, -1.888], [0.0, 2.67, -1.888], [-3.777, 1.78, -1.888], [-5.036, 6.231, -1.888], [-3.777, 5.341, -1.888], [-5.036, 2.67, -1.888], [-1.259, 1.78, -1.888], [-2.518, 6.231, -1.888], [-1.259, 5.341, -1.888], [-2.518, 2.67, -1.888], [-5.036, 3.561, -0.629], [-6.294, 0.89, -0.629], [-5.036, 0.0, -0.629], [-6.294, 4.451, -0.629], [-2.518, 3.561, -0.629], [-3.777, 0.89, -0.629], [-2.518, 0.0, -0.629], [-3.777, 4.451, -0.629], [0.0, 3.561, -0.629], [-1.259, 0.89, -0.629], [0.0, 0.0, -0.629], [-1.259, 4.451, -0.629], [-3.777, 5.341, 0.629], [-5.036, 2.67, 0.629], [-3.777, 1.78, 0.629], [-5.036, 6.231, 0.629], [-1.259, 5.341, 0.629], [-2.518, 2.67, 0.629], [-1.259, 1.78, 0.629], [-2.518, 6.231, 0.629], [-6.294, 5.341, 0.629], [-7.553, 2.67, 0.629], [-6.294, 1.78, 0.629], [-7.553, 6.231, 0.629], [-2.518, 0.0, 1.888], [-3.777, 4.451, 1.888], [-2.518, 3.561, 1.888], [-3.777, 0.89, 1.888], [0.0, 0.0, 1.888], [-1.259, 4.451, 1.888], [0.0, 3.561, 1.888], [-1.259, 0.89, 1.888], [-5.036, 0.0, 1.888], [-6.294, 4.451, 1.888], [-5.036, 3.561, 1.888], [-6.294, 0.89, 1.888], [-1.259, 1.78, 3.147], [-2.518, 6.231, 3.147], [-1.259, 5.341, 3.147], [-2.518, 2.67, 3.147], [-6.294, 1.78, 3.147], [-7.553, 6.231, 3.147], [-6.294, 5.341, 3.147], [-7.553, 2.67, 3.147], [-3.777, 1.78, 3.147], [-5.036, 6.231, 3.147], [-3.777, 5.341, 3.147], [-5.036, 2.67, 3.147], [-0.007, -0.0, 4.406], [-5.047, 0.003, 4.402], [-6.288, 4.45, 4.4], [-2.522, 0.003, 4.4], [-1.261, 4.446, 4.401], [-5.034, 3.558, 4.407], [-2.524, 3.566, 4.399], [0.005, 3.566, 4.403], [-1.264, 0.892, 4.407], [-3.78, 4.454, 4.406], [-6.305, 0.891, 4.403], [-3.784, 0.888, 4.404], [-6.302, 5.343, 5.659], [-1.262, 5.342, 5.659], [-2.524, 6.226, 5.654], [-5.033, 2.666, 5.666], [-5.044, 6.233, 5.661], [-7.56, 6.233, 5.664], [-3.788, 5.345, 5.666], [-3.775, 1.78, 5.661], [-0.002, 2.67, 5.66], [-6.295, 1.78, 5.663], [-1.256, 1.778, 5.668], [-2.515, 2.668, 5.654], [-2.534, -0.004, 6.915], [-6.295, 4.443, 6.917], [-5.036, 3.558, 6.924], [-7.556, 3.558, 6.922], [-6.305, 0.882, 6.918], [-3.768, 4.451, 6.925], [-2.512, 3.557, 6.919], [-7.566, -0.003, 6.931], [-5.045, -0.004, 6.927], [-1.264, 4.457, 6.923], [-3.784, 0.896, 6.923], [-1.28, 0.89, 6.927], [-0.008, 2.646, 8.178], [-0.003, 6.202, 8.189], [-1.261, 1.806, 8.184], [-5.044, 2.643, 8.178], [-5.038, 6.203, 8.182], [-3.786, 5.364, 8.183], [-1.26, 5.365, 8.184], [-3.792, 1.803, 8.184], [-2.523, 6.242, 8.2], [-2.528, 2.679, 8.2], [-6.296, 5.32, 8.2], [-6.304, 1.76, 8.2], [-6.302, 0.777, 9.367], [-2.524, 0.099, 9.37], [-6.3, 4.34, 9.367], [-2.524, 3.664, 9.366], [-1.245, 0.908, 9.426], [-3.805, 0.904, 9.423], [-3.805, 4.468, 9.424], [-5.018, 7.095, 9.427], [-0.034, 7.098, 9.431], [-0.029, 3.534, 9.426], [-1.24, 4.469, 9.425], [-5.016, 3.536, 9.424], [-0.644, 2.22, 11.175], [-4.422, 5.784, 11.176], [-0.644, 5.781, 11.176], [-4.422, 2.223, 11.176], [-6.307, 0.457, 11.288], [-2.53, 0.414, 11.289], [-6.307, 4.017, 11.288], [-2.53, 3.974, 11.288], [-0.644, 0.439, 13.145], [-0.644, 3.999, 13.145], [-4.422, 0.44, 13.145], [-4.422, 4.0, 13.145], [-2.532, 5.79, 13.192], [-2.532, 2.23, 13.192], [-6.309, 2.206, 13.194], [-6.309, 5.767, 13.194], [-0.646, 2.219, 15.124], [-4.422, 2.219, 15.124], [-0.646, 5.78, 15.124], [-4.422, 5.78, 15.124], [-6.303, 0.448, 15.16], [-2.526, 0.427, 15.162], [-6.303, 4.008, 15.16], [-2.526, 3.988, 15.162], [-6.308, 2.219, 17.091], [-2.532, 2.221, 17.091], [-6.308, 5.779, 17.091], [-2.532, 5.782, 17.091], [-0.643, 0.44, 17.091], [-4.42, 0.44, 17.091], [-0.643, 4.0, 17.091], [-4.42, 4.001, 17.091], [-0.646, 2.22, 19.056], [-4.423, 2.22, 19.056], [-0.646, 5.78, 19.056], [-4.423, 5.78, 19.056], [-6.304, 0.449, 19.025], [-2.527, 0.427, 19.024], [-6.304, 4.01, 19.025], [-2.527, 3.988, 19.024]]}, "structure_relaxed_in_r2scan": {"lattice_angstrom": [[0.0, 7.121, 0.0], [-7.553, 0.0, 0.0], [-1.258, 1.779, 34.267]], "species": ["Ir", "Ir", "Ir", "Ir", "Ir", "Ir", "Ir", "Ir", "V", "V", "V", "V", "Ir", "Ir", "Ir", "Ir", "C", "C", "C", "C", "C", "C", "C", "C", "C", "C", "C", "C", "C", "C", "C", "C", "C", "C", "C", "C", "C", "C", "C", "C", "C", "C", "C", "C", "C", "C", "C", "C", "C", "C", "C", "C", "C", "C", "C", "C", "C", "C", "C", "C", "C", "C", "C", "C", "C", "C", "C", "C", "C", "C", "C", "C", "C", "C", "C", "C", "C", "C", "C", "C", "C", "C", "C", "C", "C", "C", "C", "C", "C", "C", "C", "C", "C", "C", "C", "C", "C", "C", "C", "C", "C", "C", "C", "C", "C", "C", "C", "C", "C", "C", "C", "C", "C", "C", "C", "C", "C", "C", "C", "C", "C", "C", "C", "C", "C", "C", "C", "C", "C", "C", "C", "C", "C", "C", "C", "C", "C", "C", "C", "C", "C", "C", "C", "C", "C", "C", "C", "C", "C", "C", "C", "C", "C", "C", "C", "C", "C", "C", "C", "C", "C", "C", "C", "C", "C", "C", "C", "C", "C", "C", "C", "C", "C", "C", "C", "C", "C", "C", "C", "C", "C", "C", "C", "C", "C", "C", "C", "C", "C", "C", "C", "C", "C", "C", "C", "C", "C", "C", "C", "C", "C", "C", "C", "C", "C", "C", "C", "C", "Ir", "Ir", "Ir", "Ir", "V", "V", "V", "V", "Ir", "Ir", "Ir", "Ir", "Ir", "Ir", "Ir", "Ir", "Ir", "Ir", "Ir", "Ir", "V", "V", "V", "V", "Ir", "Ir", "Ir", "Ir", "Ir", "Ir", "Ir", "Ir", "Ir", "Ir", "Ir", "Ir", "V", "V", "V", "V"], "cartesian_positions_angstrom": [[-5.039, 3.992, -13.219], [-1.262, 0.46, -13.22], [-5.039, 0.432, -13.22], [-1.262, 4.02, -13.22], [-3.15, 5.786, -13.174], [-3.151, 2.226, -13.174], [-6.927, 5.786, -13.174], [-6.927, 2.226, -13.174], [-1.263, 2.202, -11.269], [-1.262, 5.763, -11.27], [-5.04, 5.811, -11.269], [-5.038, 2.25, -11.27], [-3.15, 4.007, -11.187], [-6.927, 0.446, -11.19], [-3.15, 0.445, -11.189], [-6.927, 4.006, -11.188], [-7.52, 6.265, -9.429], [-7.519, 2.691, -9.428], [-6.339, 5.317, -9.424], [-2.558, 2.7, -9.424], [-6.331, 1.752, -9.427], [-3.744, 5.32, -9.423], [-2.555, 6.257, -9.43], [-3.74, 1.752, -9.427], [-1.264, 1.876, -9.38], [-1.258, 5.44, -9.38], [-5.043, 6.136, -9.381], [-5.036, 2.572, -9.381], [-1.26, 0.903, -8.202], [-1.258, 4.466, -8.202], [-5.038, 3.545, -8.204], [-5.036, 7.104, -8.202], [0.001, 0.02, -8.188], [-2.521, 3.583, -8.184], [0.003, 3.579, -8.193], [-6.297, 4.432, -8.186], [-3.777, 4.432, -8.186], [-2.52, 0.017, -8.194], [-3.774, 0.865, -8.191], [-6.297, 0.868, -8.19], [-3.778, 5.344, -6.927], [-7.558, 6.236, -6.927], [-6.294, 1.778, -6.93], [-1.261, 1.783, -6.923], [-2.518, 2.673, -6.925], [-0.007, 2.675, -6.93], [-5.037, 2.666, -6.927], [-6.294, 5.341, -6.926], [-2.511, 6.237, -6.93], [-1.258, 5.347, -6.926], [-3.783, 1.774, -6.93], [-5.038, 6.226, -6.926], [-5.034, 3.56, -5.668], [-6.29, 0.889, -5.667], [-7.549, -0.0, -5.666], [-6.294, 4.451, -5.666], [-1.257, 0.888, -5.665], [-1.258, 4.452, -5.668], [0.002, 3.56, -5.667], [-2.517, -0.001, -5.668], [-3.777, 4.455, -5.664], [-2.519, 3.562, -5.663], [-5.035, -0.006, -5.666], [-3.777, 0.886, -5.668], [0.002, 6.232, -4.406], [-0.002, 2.672, -4.407], [-2.52, 6.233, -4.407], [-5.032, 2.669, -4.407], [-2.518, 2.67, -4.405], [-5.04, 6.231, -4.404], [-1.26, 5.343, -4.407], [-6.295, 1.781, -4.408], [-6.295, 5.338, -4.406], [-3.774, 1.776, -4.409], [-3.78, 5.344, -4.404], [-1.26, 1.78, -4.406], [0.0, 0.0, -3.147], [-1.259, 4.451, -3.147], [0.0, 3.561, -3.147], [-1.259, 0.89, -3.147], [-5.036, 0.0, -3.147], [-6.294, 4.451, -3.147], [-5.036, 3.561, -3.147], [-6.294, 0.89, -3.147], [-2.518, 0.0, -3.147], [-3.777, 4.451, -3.147], [-2.518, 3.561, -3.147], [-3.777, 0.89, -3.147], [-6.294, 1.78, -1.888], [0.0, 6.231, -1.888], [-6.294, 5.341, -1.888], [0.0, 2.67, -1.888], [-3.777, 1.78, -1.888], [-5.036, 6.231, -1.888], [-3.777, 5.341, -1.888], [-5.036, 2.67, -1.888], [-1.259, 1.78, -1.888], [-2.518, 6.231, -1.888], [-1.259, 5.341, -1.888], [-2.518, 2.67, -1.888], [-5.036, 3.561, -0.629], [-6.294, 0.89, -0.629], [-5.036, 0.0, -0.629], [-6.294, 4.451, -0.629], [-2.518, 3.561, -0.629], [-3.777, 0.89, -0.629], [-2.518, 0.0, -0.629], [-3.777, 4.451, -0.629], [0.0, 3.561, -0.629], [-1.259, 0.89, -0.629], [0.0, 0.0, -0.629], [-1.259, 4.451, -0.629], [-3.777, 5.341, 0.629], [-5.036, 2.67, 0.629], [-3.777, 1.78, 0.629], [-5.036, 6.231, 0.629], [-1.259, 5.341, 0.629], [-2.518, 2.67, 0.629], [-1.259, 1.78, 0.629], [-2.518, 6.231, 0.629], [-6.294, 5.341, 0.629], [-7.553, 2.67, 0.629], [-6.294, 1.78, 0.629], [-7.553, 6.231, 0.629], [-2.518, 0.0, 1.888], [-3.777, 4.451, 1.888], [-2.518, 3.561, 1.888], [-3.777, 0.89, 1.888], [0.0, 0.0, 1.888], [-1.259, 4.451, 1.888], [0.0, 3.561, 1.888], [-1.259, 0.89, 1.888], [-5.036, 0.0, 1.888], [-6.294, 4.451, 1.888], [-5.036, 3.561, 1.888], [-6.294, 0.89, 1.888], [-1.259, 1.78, 3.147], [-2.518, 6.231, 3.147], [-1.259, 5.341, 3.147], [-2.518, 2.67, 3.147], [-6.294, 1.78, 3.147], [-7.553, 6.231, 3.147], [-6.294, 5.341, 3.147], [-7.553, 2.67, 3.147], [-3.777, 1.78, 3.147], [-5.036, 6.231, 3.147], [-3.777, 5.341, 3.147], [-5.036, 2.67, 3.147], [-0.004, -0.003, 4.408], [-5.036, 0.0, 4.406], [-6.293, 4.45, 4.406], [-2.52, 0.001, 4.404], [-1.26, 4.454, 4.408], [-5.034, 3.558, 4.409], [-2.516, 3.56, 4.407], [-0.002, 3.562, 4.407], [-1.261, 0.89, 4.406], [-3.776, 4.451, 4.406], [-6.298, 0.887, 4.404], [-3.778, 0.893, 4.408], [-6.296, 5.336, 5.669], [-1.258, 5.342, 5.667], [-2.518, 6.233, 5.666], [-5.04, 2.672, 5.671], [-5.038, 6.23, 5.665], [-7.552, 6.232, 5.67], [-3.778, 5.342, 5.665], [-3.782, 1.783, 5.666], [0.002, 2.672, 5.667], [-6.295, 1.777, 5.665], [-1.255, 1.78, 5.665], [-2.518, 2.668, 5.667], [-2.525, 0.005, 6.925], [-6.296, 4.444, 6.927], [-5.039, 3.561, 6.931], [-7.551, 3.558, 6.929], [-6.296, 0.885, 6.924], [-3.773, 4.454, 6.926], [-2.517, 3.568, 6.922], [-7.554, -0.001, 6.931], [-5.042, -0.005, 6.927], [-1.261, 4.454, 6.928], [-3.779, 0.894, 6.927], [-1.268, 0.892, 6.927], [-0.006, 2.646, 8.187], [-0.006, 6.21, 8.189], [-1.261, 1.799, 8.188], [-5.036, 2.647, 8.187], [-5.036, 6.209, 8.188], [-3.782, 5.36, 8.187], [-1.259, 5.36, 8.189], [-3.781, 1.8, 8.189], [-2.52, 6.244, 8.2], [-2.521, 2.686, 8.197], [-6.298, 5.326, 8.2], [-6.297, 1.764, 8.2], [-6.297, 0.792, 9.377], [-2.52, 0.096, 9.377], [-6.296, 4.354, 9.377], [-2.52, 3.658, 9.376], [-1.225, 0.916, 9.424], [-3.816, 0.914, 9.424], [-3.816, 4.476, 9.424], [-5.002, 7.094, 9.424], [-0.04, 7.094, 9.424], [-0.038, 3.533, 9.422], [-1.223, 4.476, 9.424], [-5.002, 3.533, 9.422], [-0.631, 2.225, 11.185], [-4.408, 5.786, 11.186], [-0.631, 5.786, 11.186], [-4.408, 2.225, 11.185], [-6.297, 0.468, 11.266], [-2.521, 0.42, 11.267], [-6.297, 4.029, 11.266], [-2.521, 3.981, 11.266], [-0.632, 0.445, 13.172], [-0.632, 4.005, 13.171], [-4.408, 0.445, 13.171], [-4.409, 4.005, 13.171], [-2.52, 5.799, 13.216], [-2.52, 2.239, 13.216], [-6.297, 2.211, 13.217], [-6.297, 5.772, 13.217], [-0.632, 2.225, 15.173], [-4.408, 2.225, 15.173], [-0.632, 5.785, 15.173], [-4.408, 5.786, 15.173], [-6.297, 0.452, 15.151], [-2.52, 0.437, 15.15], [-6.296, 4.013, 15.15], [-2.52, 3.998, 15.152], [-6.297, 2.221, 17.132], [-2.52, 2.229, 17.132], [-6.297, 5.781, 17.132], [-2.52, 5.79, 17.132], [-0.632, 0.445, 17.132], [-4.409, 0.445, 17.132], [-0.632, 4.005, 17.132], [-4.408, 4.005, 17.132], [-0.632, 2.225, 19.091], [-4.408, 2.225, 19.091], [-0.632, 5.786, 19.091], [-4.408, 5.786, 19.091], [-6.296, 0.452, 19.113], [-2.52, 0.437, 19.114], [-6.296, 4.013, 19.113], [-2.52, 3.998, 19.113]]}}], "notes_on_the_results": {"notes": ["the search could add or remove atoms at the chemical potentials given, as if from a reservoir, and the interface energy includes what that gained; had the two crystals been their only source, with pure elements left over, the same cells would give 4.13 J/m², or less if those elements reacted in turn"]}, "run_times": ["structure search with the learned potential PET-MAD, 4 runs (132 to 248 atoms): 1,421 to 1,820 s each on 16 vCPUs (AMD EPYC, Intel Xeon).", "r²SCAN relaxation in our DFT code (248 atoms): 467 s on 16 vCPUs (AMD EPYC).", "r²SCAN single point in our DFT code (248 atoms): 1,486 s on 16 vCPUs (AMD EPYC)."]}